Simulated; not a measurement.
{"formula": "Cs4NaCe3Se8", "space_group": "R-3m", "property": "orbital make-up of the electronic states", "method": {"name": "r²SCAN+rVV10, with Löwdin's projections of the states", "program": "our DFT code", "known_error": "In our tests on 61 crystals, our DFT code and VASP agreed within 0.05 eV on a centre and 1 point on a share nine times in ten, but another choice of orbitals often changes a share by 10 to 60% of itself, and typically moves a centre by 0.1 eV, or by 0.3 for an early metal's d and 0.7 for a metal's p."}, "notes": ["Our DFT code projects the states on free atoms' orbitals, made orthogonal by Löwdin's method, and our own script averages over energy, so counts and shares are approximate.", "A shell's centre is the mean energy of the middle 80% of its filled states, over all its element's atoms, and its marks are the means around their 10% and 90% points. Its count includes its share of the bonds, so a formally empty shell has one too.", "Energies are from the Fermi level, and states are counted down to −12 eV, or −17 for Cs 5p, Ce 5d and Se 4p. A shell may have gaps between its marks, so its centre is a mean and needn't be a level. Weight in a distant band can pull a mark far out, and the centre too.", "Densities of states are of both spins, and are converged to about 5%, except beside narrow peaks and in dips. Those at the Fermi level are averaged over about 0.1 eV, so beside a steep edge they take in its tail.", "The empty d shell of Cs isn't projected on, though those of Ca, Sr and Ba are. So the other atoms' figures take in part of that weight, and can read up to about a fifth higher than they would beside one of those three.", "Most metals' empty p shells aren't projected on, so their neighbours' counts and shares take in part of that weight.", "The d shell of Ce is wide enough to take in part of the neighbours' states, so its weight in the filled states and at the Fermi level can be too high.", "These states are calculated without spin–orbit coupling, which would split Ce 4f, Cs 5p and Se 4p.", "The remaining notes are on the crystal's structure and ground state.", "r²SCAN leaves the 4f electron of trivalent Ce at the Fermi level, which can make an insulator a metal. A partly filled 4f shell has several states in r²SCAN, and a calculation can end in one that is up to 0.1 eV per atom above the lowest.", "r²SCAN+rVV10 can give a metal moments that are too large, or that the real one lacks, and can choose the wrong order."], "caution": "The crystal's structure or ground state is in some doubt; see the notes after the results.", "structure": {"cell": {"a": 8.677, "c": 24.764}, "sites": [["Cs", "3a", 0, 0, 0], ["Cs", "9e", 0.5, 0, 0], ["Na", "3b", 0, 0, 0.5], ["Ce", "9d", 0.5, 0, 0.5], ["Se", "6c", 0, 0, 0.23], ["Se", "18h", 0.1585, 0.8415, 0.1047]], "relaxed_in": "r²SCAN+rVV10", "starting_structure": "a calculated one from the Alexandria database"}, "values": {"filled_shells": {"Cs 5p": {"electrons_per_atom": 6.0, "centre_eV": -8.85, "lower_mark_eV": -9.3, "upper_mark_eV": -8.4}, "Ce 5d": {"electrons_per_atom": 2.0, "centre_eV": null, "lower_mark_eV": null, "upper_mark_eV": -1.6}, "Ce 4f": {"electrons_per_atom": 1.0, "centre_eV": -0.9, "lower_mark_eV": -1.9, "upper_mark_eV": 0.0}, "Se 4p": {"electrons_per_atom": 4.8, "centre_eV": -1.9, "lower_mark_eV": -2.9, "upper_mark_eV": -1.0}}, "states_at_the_fermi_level_per_eV_per_atom": 0.93, "mean_states_per_eV_per_atom_in_ranges_from_the_fermi_level": {"−1.5 to 0 eV": 0.73, "−0.3 to 0 eV": 0.21, "0 to 0.3 eV": 0.42, "0 to 1.5 eV": 1.71}, "shares_at_the_fermi_level_percent": {"Ce 4f": 99}, "states_at_the_fermi_level_per_eV_per_atom_of_its_element": {"Ce 5d": 0.005, "Ce 4f": 4.92, "Se 4p": 0.005}}, "ground_state": {"method": "r²SCAN+rVV10", "program": "our DFT code", "energy_above_hull_meV_per_atom": 17, "magnetic_order": "ferromagnetic", "kind_of_order_is_decided_in_this_method": false}, "notes_on_the_results": {"notes": ["Part of Ce 5d lies far down, among the s bands, which pull its lower mark down to −11.4 eV, and can pull its centre too, which comes out at −3.21 eV, so neither is given as a value.", "Within 1.5 eV of the Fermi level the density of states, per eV and atom and averaged over about 0.1 eV, is highest (5.35) at +0.90 eV. It stays above half of that from +0.78 to +1.13 eV. Unaveraged, it is under 0.002, as in a gap or a very light band, from about −0.63 to −0.03 eV.", "The remaining notes are on the crystal's structure and ground state.", "The magnetic order is undecided, since the lowest states are too close to rank with confidence.", "The ground state's Fermi level lies less than 0.1 eV above a gap of about 0.6 eV, with 1 electron between them for every 16 atoms, and less than 0.1 eV below a gap of about 0.4 eV, with 2 holes between them for every 16 atoms."]}, "run_times": {"this_property": ["Our DFT code, r²SCAN+rVV10 single point with density of states (16 atoms, 5×5×5 k-mesh, 9×9×9 k-mesh for the density of states, spin-polarised): 3.8 min on 16 vCPUs (Intel Xeon)."]}}